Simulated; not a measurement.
{"formula": "Mg3Al2Si3O12", "space_group": "Ia-3d", "property": "the elastic constants, and the bulk, shear and Young's moduli", "method": {"name": "small strains, starting from the crystal as relaxed in vdW-DF2", "program": "VASP 6.6.1", "run_in": "vdW-DF2", "as_run": ["VASP strained the relaxed crystal, in vdW-DF2."], "in_general": "The cell is strained slightly along each independent direction, its atoms are relaxed, and the elastic constants are read from the stresses, in the ground state's own method and magnetic order. The moduli are Hill's means for a dense polycrystal at 0 K. They say how a perfect crystal gives at first, and nothing of when it yields or breaks. Our DFT code, VASP or ABINIT gives the forces and stresses, and our own scripts fit the constants to them. Outside our DFT code they also relax the atoms, and they correct VASP's stress for its cutoff."}, "notes": ["VASP strained the relaxed crystal, in vdW-DF2."], "values": {"bulk_modulus_in_GPa": 148, "shear_modulus_in_GPa": 76, "Young's_modulus_in_GPa": 194}, "structure": {"cell": {"a": 11.671}, "sites": [["Mg", "24c", 0.125, 0, 0.25], ["Al", "16a", 0, 0, 0], ["Si", "24d", 0.375, 0, 0.25], ["O", "96h", 0.0326, 0.5496, 0.3463]], "relaxed_in": "vdW-DF2", "starting_structure": "a measured one from the Crystallography Open Database"}, "notes_on_the_results": {"notes": ["Elastic constants in GPa (atoms relaxed under strains of about 1%): C₁₁ = 254, C₁₂ = 94.7, C₄₄ = 72.9.", "A polycrystal, by Hill's mean: bulk modulus 148 GPa, shear modulus 75.5 GPa, Young's modulus 194 GPa, Poisson's ratio 0.28."]}, "run_times": {"this_calculation": ["The learned potential PET-OMat, finite-difference Hessian to precondition DFT's relaxation, 3 runs (80 atoms): 11 to 30 s each on 4 vCPUs (AMD EPYC), summing to 69 s.", "VASP, vdW-DF2 relaxation in a fixed cell for the elastic constants, 3 runs (80 atoms, 3×3×3 k-mesh): from 7.2 min (1 step) to 48 min (5 steps) on 32 vCPUs, summing to 79 min.", "Together these used 42 vCPU-hours."]}}